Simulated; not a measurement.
{"formula": "HgGa4Sb4Se", "space_group": "R3m", "property": "band gap under pressure", "method": {"name": "r²SCAN+rVV10, from cells of slightly less and more volume with the shape and atoms relaxed, at 0 K", "program": "dft", "known_error": "In our tests of r²SCAN on nine mostly stiff crystals without moments, the gap's dE/d ln V was on average 1.0 eV from the measured one and its dE/dP 7 meV per GPa, though a soft crystal's error per GPa can be many times that."}, "notes": ["The remaining notes are on the crystal's structure and ground state.", "With spin–orbit coupling a gap in r²SCAN+rVV10 is usually too narrow, so it needn't be nearer the real one than the gap without."], "caution": "Some of these results are doubtful; see the notes after them.", "values": {"gap_slope_with_pressure_meV_per_GPa": 78.9, "gap_slope_with_log_volume_eV": -4.34, "least_direct_gap_slope_with_log_volume_eV": -4.34, "hydrostatic_bulk_modulus_GPa": 55.0}, "structure": {"cell": {"a": 4.317, "c": 52.999}, "sites": [["Hg", "3a", 0, 0, 0], ["Ga", "3a", 0, 0, 0.1992], ["Ga", "3a", 0, 0, 0.4], ["Ga", "3a", 0, 0, 0.5991], ["Ga", "3a", 0, 0, 0.7994], ["Sb", "3a", 0, 0, 0.1494], ["Sb", "3a", 0, 0, 0.5492], ["Sb", "3a", 0, 0, 0.7495], ["Sb", "3a", 0, 0, 0.9487], ["Se", "3a", 0, 0, 0.3544]], "relaxed_in": "r²SCAN+rVV10", "starting_structure": "a calculated one, made by putting other elements into a structure from the Materials Project or the Crystallography Open Database and relaxing it with the learned potential PET-OMat"}, "ground_state": {"method": "r²SCAN+rVV10", "program": "dft", "energy_above_hull_meV_per_atom": 27, "band_gap_eV": 0.21, "band_gap_with_spin_orbit_eV": 0.0, "magnetic_order": "none"}, "notes_on_the_results": {"notes": ["With 1% less and more volume (steps of 0.01 in ln V), and the shape and atoms relaxed, the pressure changes by +0.56 and −0.54 GPa, which is a bulk modulus of 55.0 GPa. Each 1% of volume changes a by 0.35% and c by 0.30%.", "The r²SCAN+rVV10 gap changes by +43 meV when squeezed and by −44 meV when stretched, so dE/d ln V is −4.34 eV and dE/dP is 78.9 meV per GPa.", "The gap stays direct, so the least direct gap has nearly the same slope.", "Spin–orbit coupling closes the gap in r²SCAN+rVV10, so these values, which leave it out, may be far off.", "The remaining notes are on the crystal's structure and ground state.", "In r²SCAN+rVV10, a gap as narrow as this crystal's is often half the real one, or less."]}, "run_times": {"this_property": ["r²SCAN+rVV10 relaxation in a fixed cell, 5 runs (10 atoms, 169 k-points): from 7 s (1 step) to 17 s (5 steps) on 16 vCPUs (AMD EPYC), summing to 55 s.", "r²SCAN+rVV10 single point with band energies, 3 runs (10 atoms, 100 k-points, bands at 55 k-points): 11 to 13 s each on 16 vCPUs (AMD EPYC), summing to 36 s.", "Together these used 24 vCPU-minutes."]}}